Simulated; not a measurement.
{"formula": "YCoAl4", "space_group": "Pmma", "property": "optical response and colour of a metal", "method": {"name": "r²SCAN", "program": "dft", "known_error": "In our tests on 21 metals, its reflectance near 633 nm missed the measured one by 4 percentage points in the median, but by 19 to 28 in copper, TiN and AuAl₂, and in an earlier test by 38 in VN."}, "notes": ["The spectrum is that of independent particles, without local fields or spin–orbit coupling. The free electrons' damping isn't calculated, but taken as 0.1 eV. The transitions between bands are smeared by 0.1 eV, and their lifetimes, which would smooth peaks and dips, are left out.", "A reflectance is a flat surface's at normal incidence, and the colour is that of its mirror reflection in daylight. They and ε are means over polarisations. The film is free-standing and has that mean ε, and the sunlight is AM1.5G. The sphere is far smaller than the wavelength, and a value for a range is a mean over photon energy. The dip is the lowest clear local minimum from 390 to 750 nm, and its place is only rough.", "The lowest plasmon is taken as the first energy at which ε₁ rises through zero with an ε₂ under 2, or under 5 if that zero is sharp. The strongest peak of energy loss can lie far higher. Over 8 eV ε₁ often grazes zero, so the plasmon can be many eV wide, and another zero could have counted. Its energy hasn't been tested against measurement.", "The remaining notes are on the crystal's structure and ground state.", "r²SCAN puts the magnetic metals Cr, Fe and Co too low in energy beside many of their compounds, so one that has been made can seem unstable, most of all where that element is among its competing phases."], "caution": "The crystal's structure or ground state is in some doubt; see the notes after the results.", "structure": {"cell": {"a": 7.596, "b": 3.971, "c": 6.699}, "sites": [["Y", "2e", 0.25, 0, 0.3852], ["Co", "2e", 0.25, 0, 0.8118], ["Al", "2a", 0, 0, 0], ["Al", "2f", 0.25, 0.5, 0.043], ["Al", "4j", 0.0694, 0.5, 0.6957]], "relaxed_in": "r²SCAN", "starting_structure": "a calculated one from the Alexandria database"}, "values": {"unscreened_plasma_energy_of_free_electrons_eV": 2.21, "least_unscreened_plasma_energy_over_polarisations_eV": 2.16, "polarisation_of_plasmon_and_onset": "none, as they are those of the mean ε", "lowest_plasmon_eV": 15.74, "interband_onset_eV": null, "reflectance_percent": {"450 nm": 54, "550 nm": 53, "633 nm": 59, "650 nm": 59}, "permittivity_at_633_nm": {"ε1": -0.65, "ε2": 27}, "dip_in_reflectance": {"wavelength_nm": 520, "reflectance_percent": 50}, "interband_ε2": {"0.5 eV": 23, "0.75 eV": 20, "1 eV": 28, "1.25 eV": 39, "1.5 eV": 44, "2 eV": 25, "3 eV": 19, "5 eV": 8.6}, "plasmonic_quality_−ε1/ε2_at_633_nm": 0.02, "colour_CIELAB": {"L*": 78, "a*": 4, "b*": 0, "C*": 4}, "sunlight_absorbed_by_an_opaque_piece_percent": 43, "daylight_through_a_10_nm_film_percent": 21, "width_of_hyperbolic_range_eV": 0.0, "absorption_of_a_small_sphere_in_water_um2_per_um3": {"400 to 700 nm": 11, "700 to 1350 nm": 2.8}, "mean_interband_ε2_from_800_to_2500_nm": 31}, "ground_state": {"method": "r²SCAN", "program": "dft", "energy_above_hull_meV_per_atom": 5, "magnetic_order": "none"}, "notes_on_the_results": {"notes": ["The free electrons' plasma energy is 2.21 eV (2.3 along a, 2.2 along b and 2.2 along c). The mean ε₁ first rises through zero at 0.33 eV, but with an ε₂ of 42 that is too damped to count as a plasmon. The lowest zero that is sharp, or has little loss, is the plasmon at 15.74 eV.", "Up to 8 eV, the mean ε₂ of the transitions between bands has a local peak of 46 at 1.4 eV. It is already over 1 at 0.3 eV, the lowest energy that is looked at, so no onset is given. A clear window, in which it stays under 1 just above the plasmon, is looked for only where the plasmon lies under 5 eV.", "At 633 nm, by axis, ε is −2.6 + 29i along a, 3.4 + 23i along b and −2.7 + 28i along c. Depending on the polarisation, it reflects 61% along a, 54% along b and 61% along c, a contrast of 7 points.", "The absorption of a small sphere of it in water has no strong, clear peak between 0.5 and 5 eV, but rises to 57 μm² per μm³ by 5 eV. The sphere's plasmon needs ε₁ near −3.5 and a small ε₂.", "From 2.65 eV to 3.51 eV, ε₁ is negative for one polarisation and positive for another, and that is the widest of several such stretches. But to count as hyperbolic it has to be larger in size than ε₂ in both, and no such range is 0.05 eV wide. Within that stretch it comes nearest at 3.16 eV, where ε is −1.3 + 19i along a, 3.6 + 20i along b and −3.2 + 18i along c.", "The remaining notes are on the crystal's structure and ground state.", "Learned potentials relaxed some other structures of this formula and put them higher, and DFT didn't calculate them, so one may still be lower."]}, "run_times": {"this_property": ["r²SCAN single point with independent-particle optics (12 atoms, 320 k-points, 81 empty bands, k·p interpolation between the k-points): 23 min on 4 vCPUs (AMD EPYC)."]}}